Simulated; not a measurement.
{"formula": "Li4RhPdCd2", "space_group": "P-4m2", "property": "orbital make-up of the electronic states", "method": {"name": "r²SCAN, with Löwdin's projections of the states", "program": "our DFT code", "known_error": "In our tests on 61 crystals, our DFT code and VASP agreed within 0.05 eV on a centre and 1 point on a share nine times in ten, but another choice of orbitals often changes a share by 10 to 60% of itself, and typically moves a centre by 0.1 eV, or by 0.3 for an early metal's d and 0.7 for a metal's p."}, "notes": ["Our DFT code projects the states on free atoms' orbitals, made orthogonal by Löwdin's method, and our own script averages over energy, so counts and shares are approximate.", "A shell's centre is the mean energy of the middle 80% of its filled states, over all its element's atoms, and its marks are the means around their 10% and 90% points. Its count includes its share of the bonds, so a formally empty shell has one too.", "In our tests against measurement (in arXiv:1505.05245 and arXiv:2007.11150), r²SCAN put the d states of Zn and Cd 1.6 to 3.2 eV too high.", "Energies are from the Fermi level, and states are counted down to −12 eV, or −17 for Cd 4d. A shell may have gaps between its marks, so its centre is a mean and needn't be a level. Weight in a distant band can pull a mark far out, and the centre too.", "Densities of states are of both spins, and are converged to about 5%, except beside narrow peaks and in dips. Those at the Fermi level are averaged over about 0.1 eV, so beside a steep edge they take in its tail."], "caution": "Some of these results are doubtful; see the notes after them.", "values": {"filled_shells": {"Rh 4d": {"electrons_per_atom": 8.9, "centre_eV": -1.59, "lower_mark_eV": -2.8, "upper_mark_eV": -0.9}, "Pd 4d": {"electrons_per_atom": 9.7, "centre_eV": -2.71, "lower_mark_eV": -3.5, "upper_mark_eV": -1.9}, "Cd 4d": {"electrons_per_atom": 10.0, "centre_eV": -8.88, "lower_mark_eV": -9.0, "upper_mark_eV": -8.8}}, "states_at_the_fermi_level_per_eV_per_atom": 0.34, "mean_states_per_eV_per_atom_in_ranges_from_the_fermi_level": {"−1.5 to 0 eV": 0.57, "−0.3 to 0 eV": 0.28, "0 to 0.3 eV": 0.34, "0 to 1.5 eV": 0.33}, "shares_at_the_fermi_level_percent": {"Rh 4d": 18, "Pd 4d": 5, "Cd 4d": 1, "the rest": 76}, "states_at_the_fermi_level_per_eV_per_atom_of_its_element": {"Rh 4d": 0.49, "Pd 4d": 0.14, "Cd 4d": 0.011}}, "structure": {"cell": {"a": 4.418, "c": 6.401}, "sites": [["Li", "1a", 0, 0, 0], ["Li", "1c", 0.5, 0.5, 0.5], ["Li", "2g", 0, 0.5, 0.2469], ["Rh", "1b", 0.5, 0.5, 0], ["Pd", "1d", 0, 0, 0.5], ["Cd", "2g", 0, 0.5, 0.7563]], "relaxed_in": "r²SCAN", "starting_structure": "a calculated one from the Open Quantum Materials Database"}, "ground_state": {"method": "r²SCAN", "program": "our DFT code", "energy_above_hull_meV_per_atom": 3, "magnetic_order": "none"}, "notes_on_the_results": {"notes": ["Within 1.5 eV of the Fermi level the density of states, per eV and atom and averaged over about 0.1 eV, is highest (1.80) at the lower end of that range. Within 1.5 eV of the Fermi level it is lowest (0.20) at −0.35 eV.", "The rest of the states lies in shells that aren't named, such as most elements' outer s, or in no orbital, as between the atoms. At the Fermi level it is so large that the named shells are a poor description. Most metals' empty p shells aren't projected on, so their neighbours' counts and shares take in part of that weight."]}, "run_times": {"this_property": ["Our DFT code, r²SCAN single point with density of states (8 atoms, 384 k-points, 2,250-point k-mesh for the density of states): 55 s on 4 vCPUs (Intel Xeon)."]}}